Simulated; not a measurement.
{"formula": "Ag2HgSnTe2S2", "space_group": "C2", "property": "relaxed structure and formation energy", "method": {"name": "r²SCAN+rVV10", "program": "dft", "known_error": "On compounds with a large volume per atom in our tests, it missed measured formation enthalpies by 0.06 eV per atom and volumes by 1.7% on average. Its competing phases and elements may have used one too. Put on one zero, their energies agreed within 0.13 meV per atom in nine of ten, but about one magnetic run in fifty ended in another state."}, "notes": ["A learned potential took the relaxation's first steps, and DFT finished it. No distortion of lower symmetry was looked for, except any that an order of spins or orbitals brings, so the crystal may be unstable against one.", "The values with spin–orbit coupling rest on a further run, with no atom moved. All the others leave it out.", "The hull is built from a list of measured and predicted phases of these elements, in the same method. Most of those were relaxed by a learned potential and then loosely by DFT, which in a few left the potential's cell as it was.", "In our tests the cohesive energies of 22 transition metals missed by 0.4 eV per atom on average, and a compound carries its elements' errors in proportion.", "Our list of phases has no other structure of this formula, so none was compared.", "Its two gaps alone don't show whether spin–orbit coupling has inverted the bands.", "r²SCAN+rVV10 puts Cu's and Ag's filled d levels too high, so such a compound's gap is typically 0.6 to 1.1 eV too narrow, and can close."], "caution": "Some of these results are doubtful; see the notes after them.", "structure": {"cell": {"a": 13.695, "b": 6.025, "c": 6.037, "beta": 115.1}, "sites": [["Ag", "4c", 0.247, 0, 0.3164], ["Hg", "2a", 0, 0.5451, 0], ["Sn", "2b", 0, 0.0584, 0.5], ["Te", "4c", 0.1405, 0.7852, 0.8666], ["S", "4c", 0.1143, 0.2687, 0.3588]], "relaxed_in": "r²SCAN+rVV10", "before_relaxation": {"source": "a calculated one from the Open Quantum Materials Database", "space_group": "C2", "cell": {"a": 13.855, "b": 6.15, "c": 6.196, "beta": 115.53}, "sites": [["Ag", "4c", 0.2489, 0, 0.3014], ["Hg", "2a", 0, 0.4951, 0], ["Sn", "2b", 0, 0.0313, 0.5], ["Te", "4c", 0.1368, 0.7643, 0.8763], ["S", "4c", 0.1187, 0.2481, 0.3778]]}}, "values": {"formation_energy_eV_per_atom": -0.207, "energy_above_hull_meV_per_atom": 59, "cohesive_energy_eV_per_atom": 2.92, "band_gap_eV": 0.22, "gap_is_direct": false, "least_direct_gap_eV": 0.25, "density_g_per_cm3": 6.29, "volume_Å3_per_atom": 28.19, "magnetic_order": "none", "formation_energy_with_spin_orbit_eV_per_atom": -0.206, "band_gap_with_spin_orbit_eV": 0.15, "least_direct_gap_with_spin_orbit_eV": 0.16, "dimensions_of_bonding": 3, "is_polar": true, "nearest_neighbours_Å": {"Sn–S": 2.43, "Ag–S": 2.5, "Hg–S": 2.65, "Sn–Te": 2.77}, "neighbours": {"Ag": "2 S at 2.50 and 2.53 Å (128° apart) and 2 Te at 2.80 and 2.83 Å [AgS₂Te₂, with angles of 93 to 128°]", "Hg": "2 S at 2.65 Å and 2 Te at 2.79 Å [HgS₂Te₂ tetrahedron, angles 102 to 117°]", "Sn": "2 S at 2.43 Å (117° apart) and 2 Te at 2.77 Å [SnS₂Te₂ tetrahedron, angles 105 to 117°]", "Te": "1 Sn at 2.77 Å, 1 Hg at 2.79 Å and 2 Ag at 2.80 and 2.83 Å", "S": "1 Sn at 2.43 Å, 2 Ag at 2.50 and 2.53 Å and 1 Hg at 2.65 Å"}, "shortest_distances_of_other_pairs_Å": {"Ag–Ag": 3.72, "Ag–Sn": 4.0}, "lowest_mixture_of_other_formulas": [{"formula": "Ag2Te", "space_group": "P2_1/c", "share_of_atoms": 0.375, "formation_energy_eV_per_atom": -0.081, "structure_is_from": "the Materials Project"}, {"formula": "SnS2", "space_group": "P-3m1", "share_of_atoms": 0.375, "formation_energy_eV_per_atom": -0.521, "structure_is_from": "the Materials Project"}, {"formula": "HgTe", "space_group": "F-43m", "share_of_atoms": 0.25, "formation_energy_eV_per_atom": -0.161, "structure_is_from": "the Materials Project"}], "energy_above_that_mixture_meV_per_atom": 59}, "notes_on_the_results": {"notes": ["With a gap as narrow as this crystal's, r²SCAN+rVV10 can put the wrong valley lowest, as it does in Ge.", "Through its 2 Te and 2 S, Ag shares corners with 4 Ag (Ag–S/Te–Ag 96 to 121°), 4 Hg and 4 Sn. Through its 2 Te and 2 S, Hg shares corners with 8 Ag and 4 Sn. Through its 2 Te and 2 S, Sn shares corners with 8 Ag and 4 Hg.", "The formation energy is relative to fcc Ag, solid Hg, grey Sn, trigonal Te and orthorhombic S₈.", "No moments survive from a start with parallel spins.", "The band gap is indirect, from a point near k = (0.02, 0, 0.04) to Γ. At their nearest, the two edges' k-points lie 0.05 Å⁻¹ apart. The least direct gap lies at Γ. Here k is in the reciprocal axes of the conventional cell."]}, "run_times": {"relaxation_and_ground_state": ["The learned potential PET-MAD, first guess at the structure, which DFT may not use (8 atoms): 14 s on 4 vCPUs (Intel Xeon).", "r²SCAN+rVV10 single point, 6 runs (8 atoms): from 8 s (48 k-points, light settings) to 24 s (200 k-points) on 4 vCPUs (AMD EPYC), summing to 91 s.", "r²SCAN+rVV10 relaxation (8 atoms, 75 k-points, 7 steps): 12 s on 16 vCPUs (AMD EPYC).", "r²SCAN+rVV10 single point with band energies (8 atoms, 96 k-points, bands at 194 k-points): 17 s on 16 vCPUs (AMD EPYC).", "r²SCAN+rVV10 single point with band energies, 3 runs (8 atoms, 96 k-points): from 14 s (bands at 6 k-points) to 14 s (bands at 22 k-points) on 4 vCPUs (AMD EPYC), summing to 42 s.", "r²SCAN+rVV10+SOC single point with band energies, 2 runs (8 atoms, 48 k-points): 13 s (bands at 12 k-points) and 22 s (with a search for the band edges over many further k-points) on 16 vCPUs (AMD EPYC).", "Together these used 27 vCPU-minutes."]}}